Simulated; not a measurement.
{"formula": "Rb4K3O2I3", "space_group": "Immm", "property": "Bader charges", "method": {"name": "r²SCAN+rVV10, with Bader's analysis of the density", "program": "our DFT code", "known_error": "In our tests on over 100 crystals, our DFT code's and VASP's mean charges of an element differed by 0.01 e in the median, and by about 0.3 e at most, in perchlorates, where our DFT code's match a calculation with all the electrons."}, "notes": ["A Bader charge is not an oxidation state: in a salt it's usually smaller, and in an alloy it also counts how the atoms share the space.", "Our own script averages the atoms' charges, and gives any maximum of the density on a bond between two like atoms of a non-metal or metalloid to those atoms.", "The values leave out spin–orbit coupling.", "The remaining notes are on the crystal's structure and ground state.", "The gap in r²SCAN+rVV10 is typically 20 to 30% too narrow, by our tests."], "values": {"mean_charges_e": {"Rb": 0.78, "K": 0.79, "O": -1.52, "I": -0.82}, "mean_basin_volumes_Å3": {"Rb": 29.1, "K": 22.5, "O": 21.4, "I": 60.4}}, "structure": {"cell": {"a": 5.275, "b": 5.501, "c": 28.587}, "sites": [["Rb", "4i", 0, 0, 0.1862], ["Rb", "4j", 0.5, 0, 0.408], ["K", "2a", 0, 0, 0], ["K", "4j", 0.5, 0, 0.0923], ["O", "4i", 0, 0, 0.0925], ["I", "2c", 0.5, 0.5, 0], ["I", "4i", 0, 0, 0.3169]], "relaxed_in": "r²SCAN+rVV10", "starting_structure": "a calculated one from the Alexandria database"}, "ground_state": {"method": "r²SCAN+rVV10", "program": "our DFT code", "energy_above_hull_meV_per_atom": 9, "magnetic_order": "none"}, "run_times": {"this_property": ["Our DFT code, r²SCAN+rVV10 single point with Bader charges (12 atoms, 96 k-points): 56 s on 4 vCPUs (Intel Xeon)."]}}